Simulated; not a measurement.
{"step": "CH3CH2I* → CH2CH2I* + H*", "covered_by": "acac*, 4 in the cell, or 2.5 a nm²", "abbreviations": {"acac": "acetylacetonate, C5H7O2"}, "face": "Ru(0001)", "about": "Part of a network of reactions for the thermal atomic layer deposition of Ru on itself. The slab was cut from the crystal at rev-vdW-DF2's lattice (a = 2.711, c = 4.276 Å), and is 6.4 Å thick, with its lowest 50% of atoms held. In rev-vdW-DF2's tests of this slab with Cl, CO and an adatom, a finer k-mesh than the energies' moved an energy of adsorption by up to 0.01 eV (0.5%), a wider cell (where the site was the same) by 0.01 eV (0.6%), and more held layers by 0.07 eV (3.3%), where the percentages are of those energies' mean size.", "method": "Plane-wave PAW DFT in our DFT code. rev-vdW-DF2 made the structures and vibrations, from starts that learned potentials proposed, and r²SCAN+rVV10, optB88-vdW and RPBE are single points on those structures. optB88-vdW is close kin to rev-vdW-DF2, so their agreement shows little. RPBE has no dispersion, so it binds large fragments too weakly, to the slab and to each other. A star marks what is adsorbed. Energies are electronic, with no zero-point energy unless they say so. PET-MAD ran with D3 dispersion. The slab is Ru100, with its lowest 50 atoms held, in a cell of 1.59 nm² by 25 Å, with a dipole correction. Its k-mesh is 2×2 shifted for structures and 3×3 shifted for energies, which are extrapolated from a Gaussian smearing of 0.2 eV. Each energy had a search for lower electronic states. rev-vdW-DF2's also tested for a magnet, and the other methods have spin only where it found one. In a bond or a structure the slab's atoms are marked (s) and the layer's (l), and z is from the slab's highest atom under the layer alone. Atoms count as bonded within 1.22 times the sum of their covalent radii plus 0.1 Å, and hollows of different stacking aren't told apart. Wavenumbers are with the slab held still, so by the reduced mass the stretch of a bond to one of its atoms is too low, by up to about half where that atom is much the lighter. The layer is held still too, so the stretch of a heavy atom's bond to one of its light atoms can be several times too low. The layer's copies are spectators, and whatever the equation names is added to them. Every structure has that same count, which stay whole on the slab but are arranged anew, and its energy is taken against the layer alone, as its own search arranged it, which needn't be the lowest way. What is added can squeeze the spectators into the rest of a small cell, which can cost more than on a wide face at this coverage. Only a metal atom that is added, bare or in a complex, may bond to spectators, and not if one of its ligands is their like. Any other bond to one counts as another species, and so as another step. Whether such a layer would form, or last at a process's temperature, isn't tested here. Each reactant and product is at its lowest found, in a cell of its own with the whole layer.", "the_layer_alone_in_rev-vdW-DF2": {"copies_by_their_bonds": {"C to 1 Ru (×2); O to 1 Ru (×2)": 2, "C to 1 Ru (×3); O to 1 Ru; O to 2 Ru": 1, "C to 1 Ru; H to 1 Ru (×2); O to 1 Ru (×2)": 1}}, "search": "The learned potential PET-MAD began 18 scans and 40 guesses with the bonds half made, tried tops in 112 further arrangements of the spectators, and refined the lowest. DFT tried 1 of its lowest paths, and a lower one may exist. Moves between sites, of the spectators too, are taken to be faster than the step.", "known_errors": ["Against 15 barriers of small molecules on Ru, Rh, Ir and NiAl, derived from measurements (three are those of functionals that match molecular beams, one of them RPBE), the mean absolute error was 0.41 eV (46% of the mean size) in rev-vdW-DF2, 0.50 (55%) in r²SCAN+rVV10, 0.35 (39%) in optB88-vdW and 0.16 (18%) in RPBE. On average rev-vdW-DF2 put the 7 from the gas 0.56 eV (77%) too low, the 5 splittings on the surface 0.29 eV (31%) too low and the 3 recombinations 0.28 eV (22%) too high. In rev-vdW-DF2, 29 differences between them of over 0.2 eV (0.87 on average) were 58% off, and 86% had the right sign. So rev-vdW-DF2 missed our pass mark (0.2 eV and 25%, with differences under 50% off and 85% right in sign). RPBE met it. Trends between faces are barely tested. No measured case had a halogen, a precursor or a large ligand, or was on Mo or a silicide.", "That check is of clean faces. Among spectators only two values were checked, water's binding among O on Ru and CO's barrier to burning among O on Rh (with 0.44 of a layer, against the measured 0.5), and the mean absolute error was 0.18 eV (20% of the mean size) in rev-vdW-DF2, 0.33 (37%) in r²SCAN+rVV10, 0.18 (21%) in optB88-vdW and 0.27 (30%) in RPBE. These are too few for a pass.", "A lower arrangement may exist. A fragment that is no step's reactant has seldom had such a start.", "Of 161 random states and tops on covered faces, a search twice as long from another seed found one lower by over 0.1 eV for 29 (18%), by 1.12 eV at most, and only a higher one for 25. It found one for 1 of the 2 that had none.", "In 14 random cases with no spin in the narrower cells, VASP's r²SCAN+rVV10 gave the saddles' heights over their two ends within 0.008 eV of this program's on average (1.0% of their mean size), and 0.04 eV at worst."], "outcome": "The top is a saddle that was converged on DFT's forces, with a negative curvature along its mode. DFT relaxations from its two sides gave the structures before and after it. Those could stop at 0.05 eV/Å, so either may be a shelf and no true minimum.", "top_above_the_reactants_eV": {"covered": {"rev-vdW-DF2": 2.22, "r²SCAN+rVV10": 2.19, "optB88-vdW": 1.96, "RPBE": 0.89, "range": "1.33 eV, 73% of their mean size (0.26 eV without RPBE)"}, "clean": {"rev-vdW-DF2": 0.1, "r²SCAN+rVV10": 0.13, "optB88-vdW": 0.11, "RPBE": 0.17}}, "top_above_the_free_molecule_eV": {"covered": {"rev-vdW-DF2": 0.61, "r²SCAN+rVV10": 0.5, "optB88-vdW": 0.45, "RPBE": 1.63, "range": "1.18 eV, 148% of their mean size (0.16 eV without RPBE)", "signs": "agree"}, "clean": {"rev-vdW-DF2": -1.33, "r²SCAN+rVV10": -1.51, "optB88-vdW": -1.28, "RPBE": -0.28}}, "top_above_the_products_eV": {"covered": {"rev-vdW-DF2": 1.11, "r²SCAN+rVV10": 1.15, "optB88-vdW": 1.07, "RPBE": 1.05, "range": "0.10 eV, 9% of their mean size (0.08 eV without RPBE)"}}, "reaction_energy_eV": {"covered": {"rev-vdW-DF2": 1.11, "r²SCAN+rVV10": 1.04, "optB88-vdW": 0.89, "RPBE": -0.16, "range": "1.27 eV, 159% of their mean size (0.22 eV without RPBE)", "signs": "differ, but only by RPBE's"}}, "rise_of_the_top_from_the_clean_face_eV": {"rev-vdW-DF2": 1.93, "r²SCAN+rVV10": 2.01, "optB88-vdW": 1.73, "RPBE": 1.91, "range": "0.28 eV, 15% of their mean size (0.28 eV without RPBE)", "signs": "agree"}, "rates": {"about": "By transition-state theory, at kT/h over the highest in free energy of the top and the two sides, with no tunnelling, diffusion or count of equivalent paths. Where two fragments meet, a constant is per site, and is to be multiplied by both coverages. The adsorbate's atoms vibrate harmonically on a rigid slab, with imaginary modes and those under 50 cm⁻¹ raised to that, which understates the entropy of what is loosely bound. They leave out the layer's own vibrations and the entropy of its arrangements.", "°C": [200, 300, 400], "forward": {"rev-vdW-DF2_zero_point_change_to_the_top_eV": -0.15, "rev-vdW-DF2_prefactor_over_the_top_at_300_°C_per_s": "7.3e+11", "log10_rate_constant_per_s": {"rev-vdW-DF2": [-10.2, -6.4, -3.6], "r²SCAN+rVV10": [-10.0, -6.1, -3.4], "optB88-vdW": [-7.5, -4.1, -1.7], "RPBE": [3.9, 5.3, 6.3], "range": [14.1, 11.7, 9.9], "range_without_RPBE": [2.7, 2.3, 1.9]}}, "backward": {"rev-vdW-DF2_zero_point_change_to_the_top_eV": 0.04, "rev-vdW-DF2_prefactor_over_the_top_at_300_°C_per_s": "8.4e+12", "log10_rate_constant_per_s": {"rev-vdW-DF2": [0.6, 2.8, 4.3], "r²SCAN+rVV10": [0.2, 2.4, 4.0], "optB88-vdW": [1.1, 3.2, 4.6], "RPBE": [1.2, 3.3, 4.8], "range": [1.0, 0.9, 0.8], "range_without_RPBE": [0.9, 0.8, 0.6]}}, "from_the_gas": {"about": "Of an ideal gas that is trapped at every collision, and then either leaves or takes this step, on 15 sites a nm². It assumes a free way to where the path begins, which may be a ready hole in the layer, so the real chance may be orders of magnitude lower.", "collisions_per_site_and_s_at_10_Pa": [6500.0, 5900.0, 5400.0], "log10_chance_per_collision_if_the_way_in_is_free": {"rev-vdW-DF2": [-10.1, -9.1, -8.3], "r²SCAN+rVV10": [-8.9, -8.1, -7.5], "optB88-vdW": [-8.4, -7.7, -7.1], "RPBE": [-21.0, -18.1, -16.0], "range": [12.6, 10.4, 8.9], "range_without_RPBE": [1.7, 1.4, 1.2]}}}, "in_rev-vdW-DF2": {"apart": {"CH3CH2I*": "I to 2 Ru", "CH2CH2I*": "C to 2 Ru; I to 2 Ru", "H*": "H to 3 Ru"}, "along_the_path": {"before": {"eV_against_the_top_on_the_structures_mesh": -0.9, "parting_C1–H4_Å": 1.1, "bonded": "I to 2 Ru"}, "top": {"eV_against_the_top_on_the_structures_mesh": 0.0, "parting_C1–H4_Å": 1.57, "bonded": "C to 1 Ru; H to 1 Ru; I to 3 Ru"}, "after": {"eV_against_the_top_on_the_structures_mesh": -0.56, "parting_C1–H4_Å": 2.58, "bonded": "C to 1 Ru; H to 3 Ru; I to 2 Ru"}}, "at_the_top": {"bonds_to_the_slab_Å": {"C1–Ru(s)": [2.3], "H4–Ru(s)": [1.64], "I8–Ru(s)": [2.62, 2.83, 3.1]}, "own_bonds_Å": {"C1–H2": 1.1, "C1–H3": 1.1, "C1–C5": 1.49, "C5–H6": 1.1, "C5–H7": 1.1, "C5–I8": 2.28}, "bader_charge_e": 0.01, "bader_charges_e": {"C1": -0.14, "H2": 0.05, "H3": 0.01, "H4": 0.02, "C5": -0.13, "H6": 0.06, "H7": 0.01, "I8": 0.14}, "work_function_eV": {"the_layer_alone": 3.63, "with_it": 3.14}, "wavenumbers_cm-1": "908i 55 69 131 135 188 270 314 374 505 723 784 941 987 1017 1086 1186 1347 1398 1944 2867 2962 2967 3057", "to_the_nearest_spectators_Å": ["H3–H(l) 2.23", "H4–O(l) 2.29", "I8–C(l) 3.26"], "structure_Å": "C1 0.00 0.00 2.18; H2 0.85 -0.63 2.49; H3 0.35 1.04 2.09; H4 -0.55 -1.15 1.27; C5 -1.10 -0.07 3.18; H6 -1.45 -1.08 3.43; H7 -0.97 0.56 4.08; I8 -2.93 0.86 2.20; Ru(s) -0.43 -0.21 -0.07; Ru(s) -3.17 -0.27 -0.15; Ru(s) -4.53 2.11 -0.15; Ru(s) -1.81 2.07 -0.11; H(l) 1.61 2.73 2.83; O(l) 0.80 -2.87 1.93; C(l) -4.46 3.66 2.88"}}, "notes": ["Some of the clean face's values are from a cell of another width.", "On the clean face, the saddle's mode hardly changes the reacting C–H distance, so it's mainly another motion, such as a turn, a slide or an approach to the slab.", "In RPBE the reactant lies above the free molecule at this structure, so barriers and rates from that state mean little there."], "doubts": ["Some of these results are doubtful; see the notes after them."], "notes_on_the_results": {"doubts": ["In rev-vdW-DF2 2 of 4 starts of CH2CH2I* didn't stay as they were. The lowest of those became C2H4* + I*, 1.70 eV below the given state, which may be short-lived."]}, "run_times": ["a search for a fragment's layers with the learned potential PET-MAD (226 atoms): 8,138 s on 16 vCPUs (AMD EPYC).", "anneals by molecular dynamics, and relaxations with a learned potential, and not DFT (156 atoms): 108 s on one shared H100.", "relaxations with a learned potential, and not DFT (156 atoms): 3 s on one shared H100.", "rev-vdW-DF2 relaxation of a slab in our DFT code, 4 runs (156 atoms): 301 to 1,219 s each on 16 vCPUs (AMD EPYC).", "a run of our DFT code that needed more memory (156 atoms): 382 s on 16 vCPUs (AMD EPYC).", "rev-vdW-DF2 single point on a slab in our DFT code, with a search for lower electronic states (156 atoms): 546 s on 32 vCPUs (AMD EPYC).", "a search for a fragment's poses with the learned potential PET-MAD (108 atoms): 499 s on 16 vCPUs (AMD EPYC).", "a search for a step's saddles with the learned potential PET-MAD, 2 runs (108 to 164 atoms): 1,918 to 3,763 s each on 16 vCPUs (AMD EPYC, Intel Xeon).", "a search for a fragment's poses among spectators with the learned potential PET-MAD (164 atoms): 1,821 s on 16 vCPUs (Intel Xeon).", "rev-vdW-DF2 search for a saddle and its ends in our DFT code, with the learned potential PET-MAD choosing the steps (164 atoms): 1,354 s on 16 vCPUs (AMD EPYC).", "rev-vdW-DF2 single point on a slab in our DFT code, with a search for lower electronic states, 3 runs (156 to 164 atoms): 96 to 1,367 s each on 16 vCPUs (AMD EPYC, Intel Xeon).", "r²SCAN+rVV10 single point on a slab in our DFT code, with a search for lower electronic states, 2 runs (156 to 164 atoms): 424 to 575 s each on 16 vCPUs (AMD EPYC).", "optB88-vdW single point on a slab in our DFT code, with a search for lower electronic states, 2 runs (156 to 164 atoms): 174 to 446 s each on 16 vCPUs (AMD EPYC, Intel Xeon).", "RPBE single point on a slab in our DFT code, with a search for lower electronic states, 2 runs (156 to 164 atoms): 97 to 143 s each on 16 vCPUs (AMD EPYC, Intel Xeon).", "rev-vdW-DF2 force constants of an adsorbate by finite differences in our DFT code, 2 runs (164 atoms): 908 to 1,659 s each on 16 vCPUs (AMD EPYC, Intel Xeon)."]}